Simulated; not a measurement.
{"formula": "Tl2S", "space_group": "P31m", "property": "Bader charges", "method": {"name": "r²SCAN+rVV10, with Bader's analysis of the density", "program": "our DFT code", "known_error": "In our tests on over 100 crystals, our DFT code's and VASP's mean charges of an element differed by 0.01 e in the median, and by about 0.3 e at most, in perchlorates, where our DFT code's match a calculation with all the electrons."}, "notes": ["A Bader charge is not an oxidation state: in a salt it's usually smaller, and in an alloy it also counts how the atoms share the space.", "Our own script averages the atoms' charges, and gives any maximum of the density on a bond between two like atoms of a non-metal or metalloid to those atoms.", "The values leave out spin–orbit coupling.", "The remaining notes are on the crystal's structure and ground state.", "Without spin–orbit coupling, a narrow gap in r²SCAN+rVV10 of a compound of Sb, Te, Hg or Tl can be too wide as well as too narrow.", "With spin–orbit coupling a gap in r²SCAN+rVV10 is usually too narrow, so it needn't be nearer the real one than the gap without."], "values": {"mean_charges_e": {"Tl": 0.48, "S": -0.96}, "mean_basin_volumes_Å3": {"Tl": 29.8, "S": 27.3}}, "structure": {"cell": {"a": 7.032, "c": 6.082}, "sites": [["Tl", "3c", 0.2903, 0, 0], ["Tl", "3c", 0.6249, 0, 0.4521], ["S", "1a", 0, 0, 0.6264], ["S", "2b", "1/3", "2/3", 0.7713]], "relaxed_in": "r²SCAN+rVV10", "starting_structure": "a calculated one from the Materials Project"}, "ground_state": {"method": "r²SCAN+rVV10", "program": "our DFT code", "energy_above_hull_meV_per_atom": 0, "magnetic_order": "none"}, "notes_on_the_results": {"notes": ["The remaining notes are on the crystal's structure and ground state.", "The crystal's relaxation began in space group R3 with 27 atoms in the primitive cell, and ended within 0.03 Å of the higher symmetry of space group P31m."]}, "run_times": {"this_property": ["Our DFT code, r²SCAN+rVV10 single point with Bader charges (9 atoms, 150 k-points): 23 s on 4 vCPUs (AMD EPYC)."]}}